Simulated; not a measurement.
{"formula": "SrMgSi", "space_group": "P6_3/mmc", "property": "band gap", "method": {"name": "HSE06, without phonons or spin–orbit coupling, but for the values that name the coupling", "program": "dft", "known_error": "In our tests on 27 semiconductors to which it gave under 1 eV, HSE06 missed the measured gap by 0.2 eV on average."}, "caution": "The crystal's structure or ground state is in some doubt; see the notes after the results.", "values": {"band_gap_eV": 0.27, "gap_type": "indirect", "valence_top_at": "Γ", "conduction_bottom_at": "M", "least_direct_gap_eV": 0.81, "least_direct_gap_at": "Γ", "band_gap_with_spin_orbit_eV": 0.27}, "structure": {"cell": {"a": 4.623, "c": 8.689}, "sites": [["Sr", "2a", 0, 0, 0], ["Mg", "2c", "1/3", "2/3", 0.25], ["Si", "2d", "1/3", "2/3", 0.75]], "relaxed_in": "r²SCAN", "starting_structure": "a calculated one from the Open Quantum Materials Database"}, "ground_state": {"method": "r²SCAN", "program": "dft", "energy_above_hull_meV_per_atom": 74, "band_gap_eV": 0.13, "magnetic_order": "none"}, "notes_on_the_results": {"notes": ["Spin–orbit coupling doesn't change the gap in r²SCAN on this structure, and so is taken not to change HSE06's.", "The remaining notes are on the crystal's structure and ground state.", "The crystal lies 74 meV per atom above another structure of this formula, one built by analogy with a form of BaMgSi, in space group P4/nmm.", "Another structure of this formula, one from the Materials Project in space group Pnma, lies 62 meV per atom below the crystal."]}, "run_times": {"this_property": ["HSE06 single point with band energies, 2 runs (6 atoms, 108 k-points): 9 s (bands at 1 k-point) and 11 s (bands at 3 k-points) on 16 vCPUs (AMD EPYC).", "r²SCAN+SOC single point with band energies (6 atoms, 108 k-points, with a search for the band edges over many further k-points): 4 s on 16 vCPUs (AMD EPYC).", "Together these used 6.4 vCPU-minutes.", "Of these, the runs added for a study of the band edges with spin–orbit coupling (methods run: r²SCAN+SOC) used 64 vCPU-seconds.", "A calculation may also rest on runs that weren't added for it."]}}